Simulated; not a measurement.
{"formula": "NH4InCl4", "space_group": "I4_1/a", "property": "band gap under pressure", "method": {"name": "r²SCAN+rVV10, from cells of slightly less and more volume with the shape and atoms relaxed, at 0 K", "program": "dft", "known_error": "In our tests of r²SCAN on nine mostly stiff crystals without moments, the gap's dE/d ln V was on average 1.0 eV from the measured one and its dE/dP 7 meV per GPa, though a soft crystal's error per GPa can be many times that."}, "notes": ["Its molecules, chains or layers are only weakly bound to one another, so the modulus, and any slope per GPa, is rough.", "The remaining notes are on the crystal's structure and ground state.", "In a crystal of molecules, the gap in r²SCAN+rVV10 was typically 35 to 45% narrower than by G₀W₀ in our tests."], "caution": "Some of these results are doubtful; see the notes after them.", "structure": {"origin_choice": 2, "cell": {"a": 6.992, "c": 14.879}, "sites": [["N", "4a", 0, 0.25, 0.125], ["H", "16f", -0.0433, 0.1388, 0.1651], ["In", "4b", 0, 0.25, 0.625], ["Cl", "16f", 0.1684, 0.0155, 0.7105]], "relaxed_in": "r²SCAN+rVV10", "starting_structure": "a calculated one from the Materials Project"}, "values": {"gap_slope_with_pressure_meV_per_GPa": 22.3, "gap_slope_with_log_volume_eV": -0.37, "least_direct_gap_slope_with_log_volume_eV": -0.37, "hydrostatic_bulk_modulus_GPa": 16.7}, "ground_state": {"method": "r²SCAN+rVV10", "program": "dft", "energy_above_hull_meV_per_atom": 8, "band_gap_eV": 4.21, "magnetic_order": "none"}, "notes_on_the_results": {"notes": ["With 2% less and more volume (steps of 0.02 in ln V), and the shape and atoms relaxed, the pressure changes by +0.36 and −0.31 GPa, which is a bulk modulus of 16.7 GPa. Each 1% of volume changes a by 0.35% and c by 0.31%.", "The r²SCAN+rVV10 gap changes by +9 meV when squeezed and by −6 meV when stretched, so dE/d ln V is −0.37 eV and dE/dP is 22.3 meV per GPa.", "The gap stays direct, so the least direct gap has nearly the same slope.", "A slope of under 1 eV in the volume is within the method's error, so even its sign is unsure."]}, "run_times": {"this_property": ["r²SCAN+rVV10 relaxation in a fixed cell, 5 runs (20 atoms, 128 k-points): from 7 s (1 step) to 16 s (5 steps) on 16 vCPUs (Intel Xeon), summing to 54 s.", "r²SCAN+rVV10 single point with band energies, 3 runs (20 atoms, 32 k-points): from 8 s (bands at 37 k-points) to 14 s (bands at 14 k-points) on 16 vCPUs (Intel Xeon), summing to 31 s.", "Together these used 23 vCPU-minutes."]}}